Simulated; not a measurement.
{"title": "Selective deposition: MoCl₅ [molybdenum pentachloride] on a layer of the inhibitor SiMe₃(NMe₂) [(dimethylamino)trimethylsilane] on amorphous Ta₂O₅ with 4.7 OH per nm²", "layer": {"each_molecule_binds_by": "SiMe₃(NMe₂) + H* → SiC₃H₉* + C₂H₇N", "molecules_in_the_full_cell": 5, "molecules_per_nm2": 3.9, "note": "The layer is taken as given here, whether or not it would form and last at a process's temperature."}, "notation": "A star marks what is bound to the surface, and an inhibitor's group is written as its formula in square brackets.", "series": [{"series": "Selective deposition: MoCl₅ [molybdenum pentachloride] on a layer of SiMe₃(NMe₂) [(dimethylamino)trimethylsilane] on each surface", "what_changes": "the surface"}, {"series": "Selective deposition: each precursor on a layer of SiMe₃(NMe₂) [(dimethylamino)trimethylsilane] on amorphous Ta₂O₅ with 4.7 OH per nm²", "what_changes": "the precursor"}, {"series": "Selective deposition: MoCl₅ [molybdenum pentachloride] on a layer of each inhibitor on amorphous Ta₂O₅ with 4.7 OH per nm²", "what_changes": "the inhibitor"}], "method": {"slab": "The slab was cut from a glass that the learned potential PET-MAD-S 1.6 quenched from the melt, and that r²SCAN+rVV10 relaxed to zero stress. Its lower part is held, and carries three split water molecules. That potential placed the water, and annealed the slab, and r²SCAN+rVV10 then chose among several forms. Learned potentials proposed the layer's packing. For this record DFT relaxed all but the 49 held atoms of the slab's 162 (Ta₂₄Si₅C₁₅H₅₂O₆₆), in a periodic cell of 11.13 by 11.42 Å at 92° (1.27 nm²) that is 30 Å high. Those atoms and that height are the full layer's.", "dft": "Plane-wave PAW DFT, with a cutoff of 540 eV (around which the plane waves fade out), the Γ point alone, Gaussian smearing of 0.01 eV and a dipole correction. Each gas is one molecule in a box, at the same cutoff. Structures were converged on r²SCAN+rVV10's own forces, to 0.05 eV/Å, or at worst 0.1, unless a doubt says otherwise, by our optimiser, in which a learned potential only chooses the next point. Each energy is then a single point with a search for lower electronic states, magnetic ones included. The values in HSE06-D3(BJ), optB88-vdW and rev-vdW-DF2 are such single points on r²SCAN+rVV10's structures, and not those methods' own minima or saddles.", "search": "The structures were proposed by the potential PET-MAD (PET-MAD-S 1.6, learned from r²SCAN without spin), with D3(BJ) added. For binding, the whole precursor was dropped on the layer from up to 32 starts, and the lowest were briefly annealed with the layer. A reaction's own start counts as bound too, unless the potential's way in to it has a hump that would hinder it. A lower start behind such a hump is noted, or listed as a reaction if it binds by over 1.8 eV. Each search's energies count from the lowest, in DFT, of a few forms of the layer alone, among them any lower one that it had itself made. These reactions were searched, unless a note says otherwise: the sort that is fastest on the clean face and up to two others, at the roomiest places that the layer leaves, and the likeliest of a few sorts of attack on the inhibitor. For each, the precursor was lowered into the layer from up to 32 starts, held with its bonds half made, and annealed. The lowest structures were climbed to saddles, or scanned along those bonds. Where the top was low, the precursor was also drawn back out by stages, to look for a higher point on its way in. DFT then converged the best path's top and its products, but didn't follow the path between them. A saddle has a negative curvature in DFT along the reacting bonds, and may have soft unstable motions besides. Where none was reached, the top is a structure that springs held, without the springs' energy, which can lie above or below the true saddle. Where the way in has a top too, the values are for the one whose free energy at 500 K is estimated to be higher, and each rate takes whichever is higher by its own method and temperature. One search or more was repeated with springs that keep the face's reacting atoms or the attacked inhibitor in place, as its first path had strayed. That can also bar a real path, such as one that pulls an atom out of the face. A second learned potential also annealed some of the best structures, and its structure is used where DFT found that clearly lower. A lower pose or path, or another reaction altogether, may exist.", "warnings": "The optimiser's points go through the program's interface for dynamics, which can warn of a trajectory's energy whenever the search jumps to an unrelated structure. A real change of electronic state at a given structure shows against its single point, and is then listed as a doubt.", "states": "All of these are r²SCAN+rVV10's, unless a key names another method. An atom's number is its place in the cell, and a bonded neighbour is any atom within about 1.3 times the sum of the covalent radii, which at a saddle can be a mere contact. Energies count from the surface before the step, with any arriving gas far away. Atoms' moments are Hirshfeld's. A slab's gap and edges are those of the whole thin slab at its k-points, surface states and underside included, so they aren't the material's own. The dipole is the whole cell's, and is positive where its positive end is on top. The room above a site is the mean distance to the inhibitors' nearest heavy atom from points 1.5, 3 and 4.5 Å above it, each counted up to 6 Å. Positions are those of the precursor and the atoms that hold it, with the vacuum along +z.", "rates": "Rates are by transition-state theory, from each named method's energies on r²SCAN+rVV10's structures, with a value for each temperature. The spread is the range of the methods' logarithms. rev-vdW-DF2 and optB88-vdW are close kin, so their agreement shows little. Gases are ideal, with their translation, rigid rotation, symmetry number and spin. Vibrations from the clean face are r²SCAN+rVV10's harmonic ones for the same sort of state without the inhibitor, so they leave out any entropy that crowding takes. Estimated vibrations come from a rule of ours, which turns a gas's rigid motions into soft vibrations and is fitted to calculated ones, so their prefactors are only typical ones. On 919 calculated states, most of them outside that fit, it misses the free energy's thermal part by 12% on average (about 13-fold in a rate at 280 °C), and by far more with bulky ligands, so it's shifted to match a like calculated state where there is one. Every site is taken to cover 0.2 nm², to match the calculated one, to ignore its neighbours and to trap each molecule that strikes it while it's empty. Desorption follows from that by detailed balance. “At once” marks a constant over kT/h, about 10¹³ s⁻¹, where this theory fails and no spread is given. A reaction's rate is how fast an unreacted site is converted for good, if that were its only reaction. A product can fall back until its by-product leaves, or until a further step uses it up, which is assumed to take a second. Only the time that a site spends unreacted is counted, so a rate can exceed that step's. The rate includes the wait for a molecule, so it can't exceed the collisions, and methods that all reach that limit may still differ on the barrier. Tunnelling, other conformers and a weakly bound molecule's free gliding are left out, so the spread isn't the whole error. These are single steps on an ideal face, and not rates of growth."}, "known_errors": ["This method's transition states missed our check against measurements: r²SCAN+rVV10 put 18 of 19, mostly of small molecules on silicon and metals, lower against the gas than experiments do, and was off by 0.38 eV on average (76% of their mean size, or 3.7 decades in a rate at 250 °C), and rev-vdW-DF2 by 0.30 eV (59%). A second check judged r²SCAN+rVV10's mean errors by pass marks that we fixed beforehand. Its measurements are mostly of small molecules, and its desorptions mostly of weakly bound ones, near 200 K. The 55 free-energy barriers to desorption from metals were 22% off, mostly too high, which passes, but is no better than guessing one value for all (rev-vdW-DF2 was 30% off, mostly too low, and misses). Without Au and Ag r²SCAN+rVV10's error is 32%, which would miss. The 31 on bare oxides and graphite were 18% off, which passes (rev-vdW-DF2 was 29% off, and misses). The 20 prefactors of desorption were 1.5 decades off, mostly too high, which only just passes, but is no better than guessing one value for all. The 16 free-energy barriers to a first reaction on metals were 26% off, mostly too low, which misses (rev-vdW-DF2 was 26% off, mostly too low, and misses). The 14 free-energy barriers to a layer's decomposition on metals were 51% off, mostly too high, which misses, and is no better than guessing one value for all (rev-vdW-DF2 was 50% off, and misses). The worst was four times too high, in a perfect layer that left its fragments no free site, and 3 more layers gave no value. The 10 chances that a precursor reacts at a collision were 4.2 decades off, too high in 8, which misses, and is no better than guessing one value for all (rev-vdW-DF2 was 4.0 decades off, too high in 8, and misses). About half of those references are our estimates from the dose that saturates a face, whereas the calculation is for its best site. The 12 chances that H₂ or CH₄ reacts at a collision with a metal were 1.6 decades off, too high in 12, which passes (rev-vdW-DF2 was 1.0 decades off, too high in 10, and passes). The 43 full layers' densities were 27% off, which misses. On metals the outcome was right for 42 of 43 molecules that react on heating, and 18 of 27 that leave whole, which misses. Another 5 of its slowest cases hadn't ended. No rate was checked for a precursor of Mo, Ru or Hf, on a native oxide, or for any precursor on a layer.", "The layer is one packing in a small periodic cell, on an ideal slab, and a missing molecule repeats in every cell. A real layer has a range of gaps, and boundaries and dirt, and can spread aside to make room. A co-reactant can also change it, as by hydrolysing a silane's remaining ligands. So these numbers don't say whether a real film grows. No barrier in a layer has been checked against a measurement.", "Forty cases on layers were searched again, from another seed and with twice the effort. In r²SCAN+rVV10, 76 bound states moved by 0.06 eV on average (5% of the binding), and three were lower by 0.2 to 0.9 eV. 126 reactions' tops moved by 0.15 eV (13% of their mean distance from the gas's level): 12 were lower by 0.2 to 1.3 eV, and 14 higher by 0.2 to 1.0. So the fastest rate at 250 °C moved over a hundredfold on 17 of 75 faces. Both searches share their potentials and their rules for sites, and can miss the same path.", "Outside the rates, energies are electronic ones, extrapolated to no smearing, with no zero-point, thermal or entropy terms and no spin–orbit coupling. They hold for this slab and coverage, and the slab's size wasn't varied for this case.", "These are calculated steps on ideal slabs, and no forecast of whether or where a film grows, even where the methods agree. A rule that we built on such steps called 22 of 50 published cases of selective deposition rightly (44%), where always saying “no selectivity” gets 25.", "The Ta₂O₅ slab isn't in its lowest form. The values here count from the slab as it was prepared, unless they say otherwise."], "doubts": ["This is one patch of 1.3 nm² of one glass, whose sites differ from each other and from other patches'."], "on_the_full_layer": {"the_layer_alone": {"room_above_the_roomiest_site_Å": 2.4, "gap_eV": {"r²SCAN+rVV10": 3.76, "HSE06-D3(BJ)": 4.77}, "band_edges_from_the_vacuum_eV": {"r²SCAN+rVV10": {"highest_filled": -6.34, "lowest_empty": -2.58}, "HSE06-D3(BJ)": {"highest_filled": -7.01, "lowest_empty": -2.24}}, "dipole_e_Å": 0.6}, "binding": {"value": {"quantity": "adsorption energy of the whole precursor, which is negative where it binds", "eV": {"r²SCAN+rVV10": -0.52, "HSE06-D3(BJ)": -0.66, "optB88-vdW": -0.71, "rev-vdW-DF2": -0.49}, "agreement": "The slab's 4 methods with dispersion agree on the sign, and span 0.22 eV, or 42% of r²SCAN+rVV10's value."}, "held_by": "no bond or hydrogen bond, going by distances", "shortest_distances_Å": {"its Cl to an inhibitor's H": 2.81}, "height_of_its_Mo_above_the_undisturbed_layer's_highest_heavy_atom_Å": 1.4, "bader_charge_of_the_bound_molecule_e": -0.02}, "reactions": [{"sort": "scission of its Mo–Cl bond", "equation": "MoCl₅ → MoCl₄* + Cl*"}, {"sort": "exchange of its Cl with the face's O–H", "equation": "O–H* + MoCl₅ → O–MoCl₄* + HCl"}, {"sort": "an attack across the Si–O bond that anchors the inhibitor", "equation": "O–[C₃H₉Si]* + MoCl₅ → O–MoCl₄* + [C₃H₉Si]Cl"}], "rates": {"celsius": [250, 400, 550], "gas_pressure_Pa": 10, "log10_collisions_with_a_site_per_second": [4.1, 4.1, 4.0], "the_whole_molecule": {"vibrations": "estimated", "entropy_of_adsorption_J_per_mol_K_at_400_C_and_1_bar": -166, "desorption": {"log10_rate_constant_per_second": {"r²SCAN+rVV10": [12.9, "at once", "at once"], "rev-vdW-DF2": ["at once", "at once", "at once"], "optB88-vdW": [11.1, 12.3, 13.1], "HSE06-D3(BJ)": [11.6, 12.7, "at once"]}}, "log10_share_of_sites_taken_if_it_did_not_react": {"r²SCAN+rVV10": [-8.7, -9.6, -10.2], "rev-vdW-DF2": [-9.1, -9.9, -10.4], "optB88-vdW": [-6.9, -8.2, -9.0], "HSE06-D3(BJ)": [-7.4, -8.6, -9.3], "spread": [2.2, 1.7, 1.4]}}, "reactions": [{"equation": "MoCl₅ → MoCl₄* + Cl*"}, {"equation": "O–H* + MoCl₅ → O–MoCl₄* + HCl"}, {"equation": "O–[C₃H₉Si]* + MoCl₅ → O–MoCl₄* + [C₃H₉Si]Cl, where the inhibitor's group is in square brackets", "vibrations": "estimated", "over_its_transition_state_from_the_bound_molecule": {"log10_prefactor_per_second_at_400_C": 12.4, "arrhenius_activation_energy_eV_at_400_C": {"r²SCAN+rVV10": 2.84, "rev-vdW-DF2": 2.97, "optB88-vdW": 2.96, "HSE06-D3(BJ)": 2.75}, "log10_rate_constant_per_second": {"r²SCAN+rVV10": [-14.9, -8.8, -5.0], "rev-vdW-DF2": [-16.2, -9.9, -5.8], "optB88-vdW": [-16.1, -9.8, -5.7], "HSE06-D3(BJ)": [-14.1, -8.2, -4.4], "spread": [2.1, 1.7, 1.4]}}, "log10_reverse_rate_constant_per_second": {"r²SCAN+rVV10": [3.6, 5.8, 7.1], "rev-vdW-DF2": [5.0, 6.8, 8.0], "optB88-vdW": [4.8, 6.6, 7.8], "HSE06-D3(BJ)": [3.8, 5.9, 7.2], "spread": [1.4, 1.0, 0.9]}, "log10_chance_that_a_colliding_molecule_reacts_before_it_leaves": {"r²SCAN+rVV10": [-27.8, -22.6, -19.2], "rev-vdW-DF2": [-29.5, -23.9, -20.2], "optB88-vdW": [-27.2, -22.1, -18.8], "HSE06-D3(BJ)": [-25.7, -20.9, -17.8], "spread": [3.8, 3.0, 2.4]}, "log10_rate_per_site_per_second_if_it_were_the_only_reaction": {"r²SCAN+rVV10": [-23.7, -18.5, -15.2], "rev-vdW-DF2": [-25.3, -19.8, -16.2], "optB88-vdW": [-23.1, -18.0, -14.8], "HSE06-D3(BJ)": [-21.5, -16.8, -13.8], "spread": [3.8, 3.0, 2.4]}}]}}, "on_the_layer_with_one_molecule_missing": {"the_layer_alone": {"room_above_the_roomiest_site_Å": 3.9, "gap_eV": {"r²SCAN+rVV10": 3.75, "HSE06-D3(BJ)": 4.75}, "band_edges_from_the_vacuum_eV": {"r²SCAN+rVV10": {"highest_filled": -6.32, "lowest_empty": -2.57}, "HSE06-D3(BJ)": {"highest_filled": -6.97, "lowest_empty": -2.22}}, "dipole_e_Å": 0.6}, "binding": {"value": {"quantity": "adsorption energy of the whole precursor, which is negative where it binds", "eV": {"r²SCAN+rVV10": -0.52, "HSE06-D3(BJ)": -0.68, "optB88-vdW": -0.68, "rev-vdW-DF2": -0.45}, "agreement": "The slab's 4 methods with dispersion agree on the sign, and span 0.23 eV, or 44% of r²SCAN+rVV10's value."}, "held_by": "no bond or hydrogen bond, going by distances", "shortest_distances_Å": {"its Cl to an inhibitor's H": 2.69}, "height_of_its_Mo_above_the_undisturbed_layer's_highest_heavy_atom_Å": 1.3, "bader_charge_of_the_bound_molecule_e": -0.02}, "reactions": [{"sort": "scission of its Mo–Cl bond", "equation": "MoCl₅ → MoCl₄* + Cl*", "outcome": "DFT converged a saddle. On the way in between the inhibitors, the potential found no hump that lay above both its own top of the reaction and a level 1.1 eV under the gas.", "doubts": ["Some of these results are doubtful; see the notes after them."], "values": [{"quantity": "energy of the saddle, from the layer and the gas apart", "eV": {"r²SCAN+rVV10": 0.1, "HSE06-D3(BJ)": -0.06, "optB88-vdW": 0.04, "rev-vdW-DF2": 0.3}, "agreement": "The slab's 4 methods with dispersion disagree on the sign, and span 0.36 eV, about a value near zero."}, {"quantity": "barrier, from the bound precursor to the saddle", "eV": {"r²SCAN+rVV10": 0.62, "HSE06-D3(BJ)": 0.62, "optB88-vdW": 0.72, "rev-vdW-DF2": 0.74}, "agreement": "The slab's 4 methods with dispersion span 0.12 eV, or 19% of r²SCAN+rVV10's value."}, {"quantity": "reaction energy with all the products on the surface, from the layer and the gas apart", "eV": {"r²SCAN+rVV10": -1.15, "HSE06-D3(BJ)": -1.34, "optB88-vdW": -1.23, "rev-vdW-DF2": -1.01}, "agreement": "The slab's 4 methods with dispersion agree on the sign, and span 0.33 eV, or 29% of r²SCAN+rVV10's value."}], "states": [{"state": "the reaction's top", "energy_eV": 0.1, "lengths_Å": {"Mo151–O94": 2.04, "Cl153–Ta77": 2.9, "Mo151–Cl153": 2.41, "O94–Ta77": 2.27}, "height_of_its_Mo_above_the_undisturbed_layer's_highest_heavy_atom_Å": -0.1, "bonded_neighbours_Å": {"Ta77": "O69 1.85, O68 1.90, O67 1.94, O84 2.08, O79 2.20, O94 2.27, Cl153 2.90", "O94": "H95 0.97, Mo151 2.04, Ta77 2.27", "Mo151": "O94 2.04, Cl156 2.28, Cl152 2.31, Cl155 2.31, Cl154 2.33, Cl153 2.41", "Cl153": "Mo151 2.41, Ta77 2.90"}, "bader_charges_e": {"Ta77": 3.02, "O94": -1.19, "Mo151": 2.13, "Cl153": -0.53}, "moments_muB": {"cell": 1.0, "Mo151": 0.84}, "gap_eV": {"r²SCAN+rVV10": 1.02, "HSE06-D3(BJ)": 2.23}, "dipole_e_Å": -0.16}, {"state": "the products on the surface", "energy_eV": -1.15, "lengths_Å": {"Mo151–O94": 1.8, "Cl153–Ta77": 2.48, "Mo151–Cl153": 4.22, "O94–Ta77": 4.56}, "height_of_its_Mo_above_the_undisturbed_layer's_highest_heavy_atom_Å": 1.1, "bonded_neighbours_Å": {"Ta77": "O69 1.84, O68 1.88, O67 1.90, O84 2.09, O79 2.18, Cl153 2.48", "O94": "H95 1.01, Mo151 1.80", "Mo151": "O94 1.80, Cl154 2.25, Cl156 2.27, Cl152 2.32, Cl155 2.33", "Cl153": "Ta77 2.48"}, "bader_charges_e": {"Ta77": 2.98, "O94": -1.03, "Mo151": 2.22, "Cl153": -0.65}, "moments_muB": {"cell": 1.0, "Mo151": 0.78}, "gap_eV": {"r²SCAN+rVV10": 0.84, "HSE06-D3(BJ)": 2.04}, "dipole_e_Å": -0.17}], "positions_Å": {"the reaction's top": "O67 7.24 -0.04 14.29; O68 7.56 1.99 16.26; O69 5.07 0.76 15.37; Ta77 6.70 0.30 16.13; O79 8.68 -0.64 16.20; O84 6.07 -1.69 16.11; O94 5.67 1.18 17.95; H95 4.88 1.71 17.77; Mo151 6.14 0.97 19.92; Cl152 8.19 1.91 19.43; Cl153 7.05 -0.91 18.74; Cl154 6.62 2.00 21.95; Cl155 4.13 2.10 20.04; Cl156 5.36 -0.70 21.26"}, "notes_on_the_results": {"doubts": ["Its saddle wasn't followed down to the reactants and the products.", "Its product is a neutral MoHOCl₄ with no bond to the face or the layer, which could desorb. That wasn't calculated, so its rate isn't that of anything's staying, and leaves out any escape before that product falls back.", "Its saddle is so flat that the precursor's and the reacting atoms' vibrations show no unstable mode, so it may be only a shoulder."]}}, {"sort": "exchange of its Cl with the face's O–H", "equation": "O–H* + MoCl₅ → O–MoCl₄* + HCl"}, {"sort": "an attack across the Si–O bond that anchors the inhibitor", "equation": "O–[C₃H₉Si]* + MoCl₅ → O–MoCl₄* + [C₃H₉Si]Cl"}], "rates": {"celsius": [250, 400, 550], "gas_pressure_Pa": 10, "log10_collisions_with_a_site_per_second": [4.1, 4.1, 4.0], "the_whole_molecule": {"vibrations": "estimated", "entropy_of_adsorption_J_per_mol_K_at_400_C_and_1_bar": -166, "desorption": {"log10_rate_constant_per_second": {"r²SCAN+rVV10": [12.9, "at once", "at once"], "rev-vdW-DF2": ["at once", "at once", "at once"], "optB88-vdW": [11.4, 12.5, "at once"], "HSE06-D3(BJ)": [11.4, 12.6, "at once"]}}, "log10_share_of_sites_taken_if_it_did_not_react": {"r²SCAN+rVV10": [-8.8, -9.7, -10.2], "rev-vdW-DF2": [-9.5, -10.2, -10.6], "optB88-vdW": [-7.2, -8.5, -9.2], "HSE06-D3(BJ)": [-7.2, -8.5, -9.2], "spread": [2.3, 1.7, 1.4]}}, "reactions": [{"equation": "MoCl₅ → MoCl₄* + Cl*", "note": "By r²SCAN+rVV10 at 250 °C its product mostly falls back, so its rate rests on the assumed further step, and would be higher if that is quicker.", "vibrations": "from the clean face and estimated", "over_its_transition_state_from_the_bound_molecule": {"log10_prefactor_per_second_at_400_C": 12.4, "arrhenius_activation_energy_eV_at_400_C": {"r²SCAN+rVV10": 0.67, "rev-vdW-DF2": 0.79, "optB88-vdW": 0.76, "HSE06-D3(BJ)": 0.67}, "log10_rate_constant_per_second": {"r²SCAN+rVV10": [6.0, 7.4, 8.3], "rev-vdW-DF2": [4.8, 6.5, 7.6], "optB88-vdW": [5.0, 6.7, 7.7], "HSE06-D3(BJ)": [6.0, 7.4, 8.3], "spread": [1.2, 0.9, 0.7]}}, "log10_reverse_rate_constant_per_second": {"r²SCAN+rVV10": [0.7, 3.5, 5.2], "rev-vdW-DF2": [0.1, 3.0, 4.9], "optB88-vdW": [0.4, 3.3, 5.1], "HSE06-D3(BJ)": [0.3, 3.2, 5.0], "spread": [0.6, 0.5, 0.3]}, "log10_rate_of_first_reaching_its_product_per_site_per_second": {"r²SCAN+rVV10": [-2.8, -2.2, -1.9], "rev-vdW-DF2": [-4.7, -3.7, -3.1], "optB88-vdW": [-2.2, -1.8, -1.5], "HSE06-D3(BJ)": [-1.3, -1.1, -0.9], "spread": [3.4, 2.6, 2.2]}, "log10_rate_per_site_per_second_if_it_were_the_only_reaction": {"r²SCAN+rVV10": [-3.5, -5.7, -7.1], "rev-vdW-DF2": [-5.0, -6.7, -7.9], "optB88-vdW": [-2.7, -5.0, -6.6], "HSE06-D3(BJ)": [-1.8, -4.3, -5.9], "spread": [3.2, 2.4, 2.0]}}, {"equation": "O–H* + MoCl₅ → O–MoCl₄* + HCl"}, {"equation": "O–[C₃H₉Si]* + MoCl₅ → O–MoCl₄* + [C₃H₉Si]Cl, where the inhibitor's group is in square brackets", "vibrations": "estimated", "over_its_transition_state_from_the_bound_molecule": {"log10_prefactor_per_second_at_400_C": 12.4, "log10_rate_constant_per_second": {"r²SCAN+rVV10": [-12.4, -6.9, -3.4], "rev-vdW-DF2": [-11.5, -6.2, -2.8], "optB88-vdW": [-11.2, -6.0, -2.6], "HSE06-D3(BJ)": [-13.8, -7.9, -4.2], "spread": [2.6, 1.9, 1.6]}}, "log10_rate_per_site_per_second_if_it_were_the_only_reaction": {"r²SCAN+rVV10": [-21.2, -16.5, -13.6], "rev-vdW-DF2": [-21.0, -16.4, -13.4], "optB88-vdW": [-18.4, -14.4, -11.8], "HSE06-D3(BJ)": [-21.0, -16.4, -13.5], "spread": [2.8, 2.1, 1.8]}}]}}, "run_times": ["annealing of the layer with the learned potential PET-MAD and D3(BJ), 2 runs (150 to 162 atoms): 467 to 491 s each on 16 vCPUs (AMD EPYC, Intel Xeon).", "search for the precursor's poses on the layer with the learned potential PET-MAD and D3(BJ), 2 runs (156 to 168 atoms): 621 to 671 s each on 16 vCPUs (AMD EPYC).", "search for the precursor's reaction in the layer with the learned potential PET-MAD and D3(BJ), 7 runs (156 to 168 atoms): 2,417 to 3,599 s each on 16 vCPUs (AMD EPYC).", "r²SCAN+rVV10 relaxation of a molecule in the DFT code, with the learned potential PET-MAD choosing the steps, 4 runs (2 to 14 atoms): 15 to 104 s each on 8 vCPUs (AMD EPYC, Intel Xeon).", "r²SCAN+rVV10 single point of a molecule in the DFT code, with a search for lower electronic states, 4 runs (2 to 14 atoms): 16 to 97 s each on 8 vCPUs (AMD EPYC, Intel Xeon).", "r²SCAN+rVV10 relaxation, with the learned potential PET-MAD choosing the steps, 18 runs (142 to 168 atoms): 44 to 1,952 s each on 16 vCPUs (AMD EPYC, Intel Xeon).", "anneals by molecular dynamics, and relaxations with a learned potential, and not DFT, 7 runs (156 to 168 atoms): 53 to 215 s each on one shared H100.", "r²SCAN+rVV10 single point, with a search for lower electronic states, 16 runs (142 to 168 atoms): 140 to 1,109 s each on 16 vCPUs (AMD EPYC, Intel Xeon).", "r²SCAN+rVV10 held relaxation, with the learned potential PET-MAD choosing the steps, 2 runs (168 atoms): 188 to 627 s each on 16 vCPUs (AMD EPYC, Intel Xeon).", "r²SCAN+rVV10 search for a saddle in the DFT code, with the learned potential PET-MAD choosing the steps, 5 runs (156 to 168 atoms): 413 to 3,372 s each on 16 vCPUs (AMD EPYC, Intel Xeon).", "rev-vdW-DF2 single point, with a search for lower electronic states, 2 runs (150 to 162 atoms): 76 to 98 s each on 16 vCPUs (AMD EPYC).", "optB88-vdW single point, with a search for lower electronic states, 2 runs (150 to 162 atoms): 85 to 102 s each on 16 vCPUs (AMD EPYC).", "HSE06-D3(BJ) single point, with a search for lower electronic states, 2 runs (150 to 162 atoms): 18 to 19 s each on one H200.", "rev-vdW-DF2 single point of a molecule in the DFT code, with a search for lower electronic states, 4 runs (2 to 14 atoms): 15 to 82 s each on 8 vCPUs (AMD EPYC, Intel Xeon).", "optB88-vdW single point of a molecule in the DFT code, with a search for lower electronic states, 4 runs (2 to 14 atoms): 11 to 80 s each on 8 vCPUs (AMD EPYC, Intel Xeon).", "HSE06-D3(BJ) single point of a molecule in the DFT code, with a search for lower electronic states (6 atoms): 16 s on one H200.", "HSE06-D3(BJ) single point of a molecule in the DFT code, with a search for lower electronic states, 3 runs (2 to 14 atoms): 14 to 31 s each on 8 vCPUs (AMD EPYC).", "rev-vdW-DF2 single points on 6 structures in the DFT code, with a search for lower electronic states (168 atoms): 806 s on 16 vCPUs (AMD EPYC).", "optB88-vdW single points on 6 structures in the DFT code, with a search for lower electronic states (168 atoms): 845 s on 16 vCPUs (AMD EPYC).", "HSE06-D3(BJ) single points on 6 structures in the DFT code, with a search for lower electronic states (168 atoms): 6,793 s on 16 vCPUs (AMD EPYC).", "rev-vdW-DF2 single points on 8 structures in the DFT code, with a search for lower electronic states (156 atoms): 1,778 s on 16 vCPUs (AMD EPYC).", "optB88-vdW single points on 8 structures in the DFT code, with a search for lower electronic states (156 atoms): 951 s on 16 vCPUs (AMD EPYC).", "HSE06-D3(BJ) single points on 8 structures in the DFT code, with a search for lower electronic states (156 atoms): 222 s on one H100.", "r²SCAN+rVV10 force constants by finite differences in the DFT code, 2 runs (150 to 156 atoms): 388 to 2,136 s each on 16 vCPUs (AMD EPYC, Intel Xeon).", "r²SCAN+rVV10 force constants by finite differences in the DFT code (6 atoms): 446 s on 8 vCPUs (AMD EPYC)."]}